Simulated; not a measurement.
{"formula": "BaSr4Fe5O15", "space_group": "P4/mmm", "property": "orbital make-up of the electronic states", "method": {"name": "r²SCAN+U (U = 2.5 eV on Fe), with Löwdin's projections of the states", "program": "our DFT code", "known_error": "In our tests on eleven compounds of Cr to Ni, VASP's U, which acts on other orbitals than our DFT code's, gave the d states 1 to 9 points more of the valence edge, in one made the lowest empty state another band's, and moved the d states' centre up by up to 0.4 eV and the anion's p down by up to 0.6 in the five where those were compared, while another choice of orbitals often changes a share by 10 to 60% of itself."}, "notes": ["Our DFT code projects the states on free atoms' orbitals, made orthogonal by Löwdin's method, and our own script averages over energy, so counts and shares are approximate.", "A shell's centre is the mean energy of the middle 80% of its filled states, over all its element's atoms, and its marks are the means around their 10% and 90% points. Its count includes its share of the bonds, so a formally empty shell has one too.", "What a shell has below the lowest energy that is counted, as in the 2s bands of N, O and F, is left out, so its count can be short.", "Energies are from the Fermi level, and states are counted down to −12 eV, or −17 for Ba 5p. A shell may have gaps between its marks, so its centre is a mean and needn't be a level. Weight in a distant band can pull a mark far out, and the centre too.", "The U lowers the filled states of the shell that it acts on and raises the empty ones, so these figures depend on its size.", "Densities of states are of both spins, and are converged to about 5%, except beside narrow peaks and in dips. Those at the Fermi level are averaged over about 0.1 eV, so beside a steep edge they take in its tail.", "The rest of the states lies in shells that aren't named, such as most elements' outer s, or in no orbital, as between the atoms. Most metals' empty p shells aren't projected on, so their neighbours' counts and shares take in part of that weight.", "The empty d shells of Ba and Sr are projected on for the shares, and not for the counts.", "The d shells of Ba and Sr are wide enough to take in part of the neighbours' states, so their weight at the Fermi level can be too high.", "These states are calculated without spin–orbit coupling, which would split Ba 5p.", "The remaining notes are on the crystal's structure and ground state.", "r²SCAN+U can choose the wrong magnetic order, or give one to a crystal that really has none."], "caution": "The crystal's structure or ground state is in some doubt; see the notes after the results.", "structure": {"cell": {"a": 3.871, "c": 19.375}, "sites": [["Ba", "1a", 0, 0, 0], ["Sr", "2g", 0, 0, 0.203], ["Sr", "2g", 0, 0, 0.401], ["Fe", "1d", 0.5, 0.5, 0.5], ["Fe", "2h", 0.5, 0.5, 0.1034], ["Fe", "2h", 0.5, 0.5, 0.302], ["O", "1c", 0.5, 0.5, 0], ["O", "2e", 0, 0.5, 0.5], ["O", "2h", 0.5, 0.5, 0.2038], ["O", "2h", 0.5, 0.5, 0.4011], ["O", "4i", 0, 0.5, 0.1057], ["O", "4i", 0, 0.5, 0.3025]], "relaxed_in": "r²SCAN+U (U = 2.5 eV on Fe)", "starting_structure": "a calculated one from the Materials Project"}, "values": {"filled_shells": {"Ba 5p": {"electrons_per_atom": 5.9, "centre_eV": -10.16, "lower_mark_eV": -10.5, "upper_mark_eV": -7.7}, "Fe 3d": {"electrons_per_atom": 5.6, "centre_eV": -6.03, "lower_mark_eV": -7.4, "upper_mark_eV": -2.3}, "O 2p": {"electrons_per_atom": 5.1, "centre_eV": -2.51, "lower_mark_eV": -5.6, "upper_mark_eV": -0.8}}, "states_at_the_fermi_level_per_eV_per_atom": 0.11, "mean_states_per_eV_per_atom_in_ranges_from_the_fermi_level": {"−1.5 to 0 eV": 0.7, "−0.3 to 0 eV": 0.21, "0 to 0.3 eV": 0.11, "0 to 1.5 eV": 0.14}, "shares_at_the_fermi_level_percent": {"O 2p": 77, "Fe 3d": 18, "the rest": 5}, "states_at_the_fermi_level_per_eV_per_atom_of_its_element": {"Ba 5d": 0.002, "Sr 4d": 0.002, "Fe 3d": 0.1, "O 2p": 0.15}}, "ground_state": {"method": "r²SCAN+U", "program": "our DFT code", "energy_above_hull_meV_per_atom": 11, "magnetic_order": "ferromagnetic"}, "notes_on_the_results": {"notes": ["Within 1.5 eV of the Fermi level the density of states, per eV and atom and averaged over about 0.1 eV, is highest (1.20) at −1.35 eV. It stays above half of that from −2.78 to −0.63 eV, which reaches beyond those 1.5 eV. Within 1.5 eV of the Fermi level it is lowest (0.096) at +0.85 eV.", "The remaining notes are on the crystal's structure and ground state.", "The Fe ions lie on a symmetry axis and, by a rough count from the net moment, may have their d level partly filled, and no run started from a Jahn–Teller distortion that alternates from ion to ion. So r²SCAN+U could have missed a gap that needs such a distortion, or an order of the orbitals or charges.", "The electrons with a U may settle in several states, and this is the lowest that a search found in this cell.", "The crystal comes out as a metal with its U, which suits insulators: a U favours moments, and an order of charges or orbitals that would open a gap can be missed."]}, "run_times": {"this_property": ["Our DFT code, r²SCAN+U single point with density of states, 2 runs (25 atoms, 243 k-points, 1,156-point k-mesh for the density of states, spin-polarised): 66 to 85 s each on 16 vCPUs (AMD EPYC).", "Of these, the runs added for the analysis of the shells (methods run: r²SCAN+U) used 23 vCPU-minutes.", "Of these, the runs added for the analysis of the Fermi level (methods run: r²SCAN+U) used 18 vCPU-minutes.", "A calculation may also rest on runs that weren't added for it."]}}